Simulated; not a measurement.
{"formula": "K3DyOs2O9", "space_group": "P-3m1", "property": "Mössbauer parameters", "of": {"nucleus": "189Os"}, "method": {"name": "r²SCAN", "program": "our DFT code", "known_error": "These runs use our DFT code's usual PAW data, as the ground state did."}, "notes": ["The parameters are for atoms at rest. Velocities are for the γ ray of 36.2 keV. The coupling is eQVzz, for the ground level's tabulated quadrupole moment Q of +860 mb (Stone, IAEA, INDC(NDS)-0833, 2021).", "The hyperfine field rests on the calculated magnetic order, leaves out its orbital and dipolar parts, which can be as large, and isn't given as a value. It has hardly been tested at this nucleus, and may be several times off.", "The isomer shift is against a source of ¹⁸⁹Ir, from the density at the nucleus by a straight line that is fitted to the measured shifts of 5 sites. So few sites, none of them in an alloy, make the known error itself unsure, and three of them are complex ions, which we calculated in salts of our own choice. We haven't compared this nucleus's calculated couplings with measured ones. Any hyperfine field from the 4f moments of Dy is left out.", "Spin–orbit coupling is left out, which can move the gradients at and beside Os. In our tests it moved some heavy elements' by next to nothing, and Bi's in Bi₂Se₃ by over half.", "The gradients are those of the magnetic state, whose order, uneven filling of the orbitals or slight distortion can give a site a gradient or an asymmetry that the structure's symmetry forbids.", "The gradient at Os depends on how its open d shell is filled, which spin–orbit coupling, left out here, can change. In our tests on four salts of Fe with nearly degenerate d orbitals, the splittings were mostly 1.6 to 3 times too large.", "The remaining notes are on the crystal's structure and ground state.", "Dy is calculated as trivalent, with its 4f electrons held in the core, so their moment and levels are left out. Its PAW file is pslibrary's, regenerated with an added f projector that was set by agreement with VASP.", "Without a U, r²SCAN can turn an insulating oxide or halide with moments into a metal.", "The ground state's values with spin–orbit coupling are our DFT code's without it, plus the changes that VASP finds in r²SCAN, since our DFT code can't add it with our PAW files that hold 4f electrons in the core.", "r²SCAN can give a metal moments that are too large, or that the real one lacks, and can choose the wrong order."], "caution": "Some of these results are doubtful; see the notes after them.", "structure": {"cell": {"a": 5.669, "c": 7.033}, "sites": [["K", "1a", 0, 0, 0], ["K", "2d", "1/3", "2/3", 0.3355], ["Dy", "1b", 0, 0, 0.5], ["Os", "2d", "1/3", "2/3", 0.8467], ["O", "3e", 0.5, 0, 0], ["O", "6i", 0.1789, 0.8211, 0.6918]], "relaxed_in": "r²SCAN", "starting_structure": "a calculated one from the Alexandria database"}, "values": {"sites": {"Os": {"isomer_shift_mm_per_s": -0.82, "quadrupole_coupling_mm_per_s": -0.93, "Vzz_1e21_V_per_m2": -1.3, "asymmetry": 0, "Vzz_axis": "along c", "contact_hyperfine_field_T": null}}}, "ground_state": {"method": "r²SCAN", "program": "our DFT code", "energy_above_hull_meV_per_atom": 0, "magnetic_order_without_4f_moments": "antiferromagnetic", "kind_of_order_is_decided_in_this_method": false}, "notes_on_the_results": {"notes": ["At Os, a coarser mesh of k-points changes the quadrupole coupling by 0.16 mm/s.", "At Os the calculation gives a contact hyperfine field of size 23.5 T.", "By Löwdin's projections in our DFT code, Os's d orbitals hold 5.69 electrons, and dxy + dx²−y² − (dxz + dyz)/2 − dz² is −0.03, with z along the axis of Vzz. These counts move charge from anions to cations, so they compare only between sites with like neighbours, and to about 0.03 electron. A positive imbalance makes Vzz more positive, but uneven p orbitals, which aren't counted, often outweigh it.", "The remaining notes are on the crystal's structure and ground state.", "The magnetic order is undecided, since the lowest states are too close to rank with confidence."]}, "run_times": {"this_property": ["Our DFT code, r²SCAN single point with electric field gradients (30 atoms, 243 k-points, spin-polarised): 5.8 min on 4 vCPUs (Intel Xeon).", "Our DFT code, r²SCAN single point with electric field gradients on a coarser k-mesh as a check (30 atoms, 144 k-points, spin-polarised): 97 s on 4 vCPUs (Intel Xeon).", "Our DFT code, r²SCAN single point (30 atoms, 243 k-points, spin-polarised): 22 s on 16 vCPUs (AMD EPYC).", "Together these used 36 vCPU-minutes."]}}